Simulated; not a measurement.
{"formula": "Ba5Pd2Bi", "space_group": "I4/mcm", "property": "relaxed structure and formation energy", "method": {"name": "r²SCAN", "program": "dft", "known_error": "On alloys and other crystals with few anions or none in our tests, it missed measured formation enthalpies by 0.05 eV per atom and volumes by 1.5% on average. Its competing phases and elements may have used any of our builds. Put on one zero, their energies agreed within 0.13 meV per atom in nine of ten, but about one magnetic run in fifty ended in another state."}, "notes": ["A learned potential took the relaxation's first steps, and DFT finished it. No distortion of lower symmetry was looked for, except any that an order of spins or orbitals brings, so the crystal may be unstable against one.", "The values with spin–orbit coupling rest on a further run, with no atom moved and the spins started along c. All the others leave it out.", "The hull is built from a list of measured and predicted phases of these elements, in the same method. Most of those were relaxed by a learned potential and then loosely by DFT, which in a few left the potential's cell as it was.", "In our tests the cohesive energies of 22 transition metals missed by 0.4 eV per atom on average, and a compound carries its elements' errors in proportion.", "Without spin–orbit coupling, which lowers free atoms of Tl, Pb, Bi and Po, the cohesive energy is too high.", "The states at the Fermi level are averaged over about 0.1 eV.", "A label such as Ba1 counts that element's sites, in the structure's order.", "The formation energy is relative to bcc Ba, fcc Pd (ferromagnetic in r²SCAN, unlike the real metal; the moments lower that metal by about 10 meV per Pd atom) and rhombohedral Bi.", "Our list of phases has no other structure of this formula, so none was compared."], "caution": "Some of these results are doubtful; see the notes after them.", "values": {"formation_energy_eV_per_atom": -0.669, "energy_above_hull_meV_per_atom": 37, "cohesive_energy_eV_per_atom": 3.25, "band_gap_eV": 0.0, "states_at_fermi_level_per_eV_per_atom": 0.85, "unenhanced_sommerfeld_coefficient_mJ_per_K2_per_mol_of_atoms": 2.0, "density_g_per_cm3": 6.02, "volume_Å3_per_atom": 38.22, "magnetic_order": "ferromagnetic", "kind_of_order_is_decided_in_this_method": false, "net_moment_μB_per_formula_unit": 0.36, "formation_energy_with_spin_orbit_eV_per_atom": -0.661, "band_gap_with_spin_orbit_eV": 0.0, "states_at_fermi_level_with_spin_orbit_per_eV_per_atom": 0.84, "dimensions_of_bonding": 3, "is_polar": false, "nearest_neighbours_Å": {"Pd–Pd": 3.11, "Ba–Pd": 3.35, "Ba–Bi": 3.75}, "neighbours": {"Ba1": "4 Pd at 3.50 Å, 2 Bi at 3.91 Å and 8 Ba at 3.93 Å", "Ba2": "3 Pd (2 at 3.35 and 1 at 3.39 Å), 2 Bi at 3.75 Å and 5 Ba at 3.93 to 4.26 Å", "Pd": "1 Pd at 3.11 Å and 8 Ba (4 at 3.35, 2 at 3.39 and 2 at 3.50 Å)", "Bi": "10 Ba (8 at 3.75 and 2 at 3.91 Å)"}, "lowest_mixture_of_other_formulas": [{"formula": "Ba2Pd", "space_group": "R3m", "share_of_atoms": 0.5, "formation_energy_eV_per_atom": -0.452, "structure_is_from": "OQMD"}, {"formula": "Ba5Bi3", "space_group": "P6_3/mcm", "share_of_atoms": 0.333, "formation_energy_eV_per_atom": -1.145, "structure_is_from": "the Materials Project"}, {"formula": "BaPd", "space_group": "P6_3/mmc", "share_of_atoms": 0.167, "formation_energy_eV_per_atom": -0.589, "structure_is_from": "the Materials Project"}], "energy_above_that_mixture_meV_per_atom": 37}, "structure": {"cell": {"a": 8.846, "c": 15.628}, "sites": [["Ba", "4c", 0, 0, 0], ["Ba", "16l", 0.1651, 0.6651, 0.1362], ["Pd", "8h", 0.3756, 0.8756, 0], ["Bi", "4a", 0, 0, 0.25]], "relaxed_in": "r²SCAN", "before_relaxation": {"source": "a guess, made by putting other elements into another crystal's structure, and relaxing or resizing it with learned potentials", "space_group": "I4/mcm", "cell": {"a": 8.705, "c": 15.704}, "sites": [["Ba", "4c", 0, 0, 0], ["Ba", "16l", 0.1656, 0.6656, 0.136], ["Pd", "8h", 0.3772, 0.8772, 0], ["Bi", "4a", 0, 0, 0.25]]}}, "notes_on_the_results": {"notes": ["The relaxed crystal is itself among the listed phases, one built by analogy with a form of Ba₅In₂Bi.", "The magnetic order is undecided, since a rougher run with opposed spins, which are slight within the atomic spheres, ended near or below parallel spins and wasn't followed up. DFT often gives a metal weak moments that the real one lacks, so this one's may not be real."]}, "run_times": {"relaxation_and_ground_state": ["The learned potential PET-MAD, first guess at the structure, which DFT may not use (16 atoms): 11 s on 4 vCPUs (AMD EPYC).", "r²SCAN single point, 3 runs (16 atoms): from 20 s (75 k-points, light settings) to 48 s (4×4×4 k-mesh, spin-polarised, light settings) on 4 vCPUs (Intel Xeon), summing to 1.7 min.", "r²SCAN single point, 6 runs (spin-polarised, light settings): from 11 s (16 atoms, 75 k-points) to 44 s (32 atoms, 32 k-points) on 16 vCPUs (AMD EPYC), summing to 2.0 min.", "r²SCAN relaxation, 3 runs (16 atoms): from 12 s (144 k-points, 4 steps) to 52 s (75 k-points, spin-polarised, 6 steps) on 16 vCPUs, summing to 86 s.", "r²SCAN single point with band energies (16 atoms, 144 k-points, bands at 61 k-points, spin-polarised): 35 s on 16 vCPUs (AMD EPYC).", "r²SCAN single point with density of states (16 atoms, 32 k-points, 256-point k-mesh for the density of states, spin-polarised): 20 s on 16 vCPUs (AMD EPYC).", "r²SCAN+SOC single point with density of states (16 atoms, 32 k-points, 256-point k-mesh for the density of states): 66 s on 16 vCPUs (AMD EPYC).", "Together these used 96 vCPU-minutes."]}}